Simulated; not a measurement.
{"formula": "Cu4O3", "space_group": "I4_1/amd", "property": "electric field gradients and quadrupole couplings", "method": {"name": "r²SCAN", "program": "dft", "known_error": "In our tests on 74 crystals, none a known magnet or with a U, 83 quadrupole couplings lay typically 10% from the measured ones, but small ones can be far off, and in four salts with nearly degenerate d orbitals Fe's Mössbauer splittings were mostly 1.6 to 3 times too large."}, "notes": ["The gradients are for atoms at rest. Vzz is the tensor's principal value of largest size. A coupling is the size of eQVzz/h, for the isotope's tabulated quadrupole moment Q (Stone, IAEA, INDC(NDS)-0833, 2021). A site's number counts its element's sites in the structure's order.", "The remaining notes are on the crystal's structure and ground state.", "r²SCAN binds monovalent Cu in oxides too weakly against divalent Cu and the metal, by about 0.1 eV for each Cu atom in our test against measurement. So it makes Cu₂O unstable against CuO and Cu, though the real one is stable.", "r²SCAN can choose the wrong magnetic order, or give one to a crystal that really has none."], "caution": "Some of these results are doubtful; see the notes after them.", "structure": {"origin_choice": 2, "cell": {"a": 5.799, "c": 9.845}, "sites": [["Cu", "8c", 0, 0, 0], ["Cu", "8d", 0, 0, 0.5], ["O", "4a", 0, 0.75, 0.125], ["O", "8e", 0, 0.25, 0.1366]], "relaxed_in": "r²SCAN", "starting_structure": "a measured one from the Crystallography Open Database"}, "values": {"sites": {"Cu1": {"Vzz_1e21_V_per_m2": 2.81, "asymmetry": 0.7, "Vzz_axis": "at 80° to its shortest bond (to O)", "isotope": "63Cu", "quadrupole_coupling_size_MHz": 14.9, "highest_NQR_line_MHz": 8.06}, "Cu2": {"Vzz_1e21_V_per_m2": -8.8, "asymmetry": 0.19, "Vzz_axis": "towards a neighbouring O", "isotope": "63Cu", "quadrupole_coupling_size_MHz": 46.8, "highest_NQR_line_MHz": 23.5}, "O1": {"Vzz_1e21_V_per_m2": 1.86, "asymmetry": 0.01, "isotope": "17O", "quadrupole_coupling_size_MHz": 1.15, "highest_NQR_line_MHz": 0.345}, "O2": {"Vzz_1e21_V_per_m2": 1.46, "asymmetry": 0.9, "isotope": "17O", "quadrupole_coupling_size_MHz": 0.902, "highest_NQR_line_MHz": 0.243}}}, "ground_state": {"method": "r²SCAN", "program": "dft", "energy_above_hull_meV_per_atom": 13, "magnetic_order": "antiferromagnetic"}, "notes_on_the_results": {"notes": ["By Löwdin's projections, Cu1's d orbitals hold 9.33 electrons, and dxy + dx²−y² − (dxz + dyz)/2 − dz² is +0.21, with z along the axis of Vzz; Cu2's d orbitals hold 9.63 electrons, and dxy + dx²−y² − (dxz + dyz)/2 − dz² is +0.31, with z along the axis of Vzz. These counts move charge from anions to cations, so they compare only between sites with like neighbours, and to about 0.03 electron. A positive imbalance makes Vzz more positive, but uneven p orbitals, which aren't counted, often outweigh it.", "The gradients are those of the magnetic state, whose order, uneven filling of the orbitals or slight distortion can give a site a gradient or an asymmetry that the structure's symmetry forbids. Where it makes a site's atoms differ, the largest is given. Vzz runs from +1.20 to +1.86 at O1 and from +0.71 to +1.46 at O2. An NQR line leaves out the hyperfine field of that order, which would split it.", "Where the asymmetry is near 1, Vzz's sign and axis say little.", "The remaining notes are on the crystal's structure and ground state.", "In its magnetic order, a distortion strains the crystal by up to 0.4% and shifts atoms by up to 0.02 Å, which is averaged out in the structure that is given.", "Without a U, the gap in r²SCAN of a compound with moments on an open d shell can be several times too narrow."]}, "run_times": {"this_property": ["r²SCAN single point with electric field gradients (28 atoms, 128 k-points, spin-polarised): 58 s on 16 vCPUs (Intel Xeon).", "r²SCAN single point (28 atoms, 128 k-points, spin-polarised): 80 s on 16 vCPUs (AMD EPYC).", "Together these used 37 vCPU-minutes."]}}